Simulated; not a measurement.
{"formula": "Na6WP4", "space_group": "P6_3mc", "property": "spontaneous polarisation and its reversal", "method": {"name": "r²SCAN, with a search for a non-polar structure from which the Berry phase could be followed, at 0 K", "program": "The DFT code, with our own scripts for that search", "known_error": "In our tests on eight crystals a second program repeated the reference's energy within about 4 meV per atom, but those references all had sound paths to their crystals, and lay less than 200 meV per atom above them."}, "notes": ["The reference was relaxed with its symmetry held, and is given with its own axes, origin and order of sites.", "The search went on to far references, which take a large shear, or a shift of over 1.2 Å for some atom or 0.56 Å as a root mean square.", "Of five far references that were found, DFT was given only the two that a learned potential, PET-OMat, chose after relaxing each itself. No value here is the potential's.", "References were sought only in the crystal's primitive cell. An antipolar order that needs a larger cell wasn't tried, and could lie far lower, even below the crystal.", "The values leave out spin–orbit coupling.", "The remaining notes are on the crystal's structure and ground state.", "The gap in r²SCAN is typically 20 to 30% too narrow, by our tests."], "caution": "Some of these results are doubtful; see the notes after them.", "values": {"spontaneous_polarisation_μC_per_cm2": null, "switching_barrier_upper_bound_meV_per_atom": null, "polar_well_depth_upper_bound_meV_per_atom": null, "ideal_switching_field_upper_bound_MV_per_cm": null, "reference_energy_above_the_crystal_meV_per_atom": 219, "reference_structure": {"space_group": "P6_3/mmc", "cell": {"a": 9.512, "c": 6.297}, "sites": [["Na", "6g", 0.5, 0, 0], ["Na", "6h", 0.8415, 0.683, 0.25], ["W", "2c", "1/3", "2/3", 0.25], ["P", "2d", "1/3", "2/3", 0.75], ["P", "6h", 0.1946, 0.3892, 0.25]]}}, "structure": {"cell": {"a": 9.117, "c": 7.142}, "sites": [["Na", "6c", 0.1477, 0.8523, 0], ["Na", "6c", 0.4676, 0.5324, 0.3228], ["W", "2b", "1/3", "2/3", 0.7107], ["P", "2b", "1/3", "2/3", 0.0329], ["P", "6c", 0.1946, 0.8054, 0.6083]], "relaxed_in": "r²SCAN", "starting_structure": "a calculated one from the Materials Project"}, "ground_state": {"method": "r²SCAN", "program": "dft", "energy_above_hull_meV_per_atom": 0, "magnetic_order": "none"}, "notes_on_the_results": {"notes": ["Those differ slightly, which adds to the error of any difference between the runs, and can by itself fail a check.", "No polarisation or barrier is given. The reference is a non-polar structure halfway to the reversed crystal, but it has no gap, or one under 0.15 eV, in r²SCAN (whose gaps are usually too narrow). Each atom is taken straight to a nearby place of its kind in the reversed copy, so routes on which a group turns far, and most on which layers slide, aren't tried.", "With no path to it, a reference this high says little of how firmly the crystal is polar, and no depth is given for the polar well.", "A far one, in space group C2/c, lies 79.7 meV per atom above the crystal. It gives no polarisation, since on the way to it the gap closes, or falls under 0.15 eV, in r²SCAN (whose gaps are usually too narrow).", "A far one, in space group Cmce, lies 609 meV per atom above the crystal. It gives no polarisation, since it has no gap, or one under 0.15 eV, in r²SCAN (whose gaps are usually too narrow)."]}, "run_times": {"this_property": ["r²SCAN relaxation, 6 runs (22 atoms): from 9 s (36 k-points, 2 steps) to 20 s (24 k-points, 14 steps) on 16 vCPUs (AMD EPYC), summing to 83 s.", "r²SCAN single point, 3 runs (22 atoms): from 11 s (216 k-points) to 15 s (200 k-points) on 16 vCPUs (AMD EPYC), summing to 38 s.", "The learned potential PET-OMat, screening of polarisation-switching paths (22 atoms, 5 paths): 36 s on 4 vCPUs (AMD EPYC).", "r²SCAN single point with band energies, 2 runs (22 atoms, 48 k-points): 10 s (bands at 5 k-points) and 18 s (bands at 100 k-points) on 16 vCPUs (AMD EPYC).", "r²SCAN single point with Berry-phase polarisation, 18 runs (22 atoms, 80 k-points): 11 to 19 s each on 16 vCPUs (AMD EPYC), summing to 4.8 min.", "r²SCAN single point with Berry-phase polarisation (22 atoms, 80 k-points): 24 s on 4 vCPUs (AMD EPYC).", "r²SCAN single point with Berry-phase polarisation (22 atoms, 80 k-points): 2.1 min on 16 vCPUs (AMD EPYC).", "Together these used 2.6 vCPU-hours."]}}